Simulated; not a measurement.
{"formula": "TlNdP2S7", "space_group": "P2_1/c", "property": "effective masses", "method": {"name": "r²SCAN+rVV10 without spin–orbit coupling or phonons, as the bare bands' conductivity masses, averaged over each edge's carriers at 300 K", "program": "Our DFT code and BoltzTraP2 26.3.1", "known_error": "We have no test with 4f electrons in the core, and in our tests against HSE06 with spin–orbit coupling, r²SCAN's mean masses were 8% off for the electrons of 12 semiconductors and 13% off for the holes of nine, which were mostly too light."}, "notes": ["A carrier's mass is the harmonic mean over directions.", "The distance to the next band is the least at one k-point, among the states within 0.1 eV of the edge.", "Spin–orbit coupling on its heavy atoms can change the masses markedly.", "Real 4f levels, which are left out, can lie within the gap, and then take the place of a band edge.", "Coordinates of k are in the reciprocal axes of the conventional cell.", "The remaining notes are on the crystal's structure and ground state.", "Nd is calculated as trivalent, with its 4f electrons held in the core, so their moment and levels are left out. Its PAW file is pslibrary's, regenerated with an added f projector that was set by agreement with VASP.", "The gap in r²SCAN+rVV10 is usually too narrow, but the 4f levels that are left out, above all Pr's and Tb's, can really lie inside a wide gap, and make the real one narrower still.", "The ground state's values with spin–orbit coupling are our DFT code's without it, plus the changes that VASP finds in r²SCAN, since our DFT code can't add it with our PAW files that hold 4f electrons in the core."], "values": {"electron_mass_mₑ": 2.4, "electron_masses_by_direction_mₑ": {"at 6° from [101]": 1.4, "along b": 3.3, "at 9° from [10−1]": 4.8}, "electron_density_of_states_mass_mₑ": 3.2, "effective_density_of_conduction_states_at_300_K_per_cm3": 1.4e+20, "conduction_bottom_at": "Γ", "distance_to_the_next_conduction_band_eV": 0.0, "hole_mass_mₑ": 1.5, "hole_masses_by_direction_mₑ": {"along b": 1.1, "at 10° from [10−1]": 1.4, "at 13° from [101]": 2.4}, "hole_density_of_states_mass_mₑ": 2.0, "effective_density_of_valence_states_at_300_K_per_cm3": 7e+19, "valence_top_at": "near k = (0.09, 0, 0.13)", "distance_to_the_next_valence_band_eV": 0.07}, "structure": {"cell": {"a": 9.633, "b": 12.268, "c": 9.019, "beta": 90.37}, "sites": [["Tl", "4e", 0.1056, 0.1898, 0.1262], ["Nd", "4e", 0.3551, 0.643, 0.6075], ["P", "4e", 0.2213, 0.5991, 0.9768], ["P", "4e", 0.3124, 0.0384, 0.8003], ["S", "4e", 0.1228, 0.7048, 0.1115], ["S", "4e", 0.1249, 0.5544, 0.789], ["S", "4e", 0.1597, 0.523, 0.4278], ["S", "4e", 0.2476, 0.0569, 0.5764], ["S", "4e", 0.3503, 0.1959, 0.8547], ["S", "4e", 0.4093, 0.6652, 0.9285], ["S", "4e", 0.4819, 0.5596, 0.3181]], "relaxed_in": "r²SCAN+rVV10", "starting_structure": "a calculated one from the Materials Project"}, "ground_state": {"method": "r²SCAN+rVV10", "program": "our DFT code", "energy_above_hull_meV_per_atom": 0, "magnetic_order_without_4f_moments": "none"}, "run_times": {"this_property": ["Our DFT code, r²SCAN+rVV10 single point with band energies, 7 runs (44 atoms, 12 k-points): from 12 s (bands at 1 k-point) to 2.5 min (bands at 320 k-points) on 16 vCPUs (AMD EPYC), summing to 9.1 min.", "BoltzTraP2, band interpolation and Boltzmann transport (44 atoms, 14 bands, 435 irreducible k-points): 11 s on 4 vCPUs (AMD EPYC).", "Together these used 2.4 vCPU-hours."]}}